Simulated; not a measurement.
{"formula": "La2Mn2Fe15", "space_group": "R-3m", "property": "magnetic ground state among collinear orders", "method": {"name": "r²SCAN", "program": "dft", "known_error": "On metals of V to Ni other than oxides and halides in our tests, it told rightly whether a magnet has a net moment or is an antiferromagnet in 82 of 96, made strong magnets' net moments 14% too large on average, and gave moments to 13 of 22 that have no magnetic order. Its competing phases and elements may have used any of our builds. Put on one zero, their energies agreed within 0.13 meV per atom in nine of ten, but about one magnetic run in fifty ended in another state."}, "notes": ["The moments are spins alone, and a site's is that within a sphere whose radius is about 0.4 of its atom's shortest bond.", "A label such as Fe1 counts that element's sites, in the structure's order.", "Moments that are too large can reverse the polarisation's sign, as they do in iron.", "r²SCAN puts the magnetic metals Cr, Fe and Co too low in energy beside many of their compounds, so one that has been made can seem unstable, most of all where that element is among its competing phases.", "In our tests r²SCAN made most magnetic metals' net moments too large, a few by over half. A weak moment can be several times too large, and even a large one may not be real."], "caution": "Some of these results are doubtful; see the notes after them.", "values": {"magnetic_order": "ferromagnetic", "kind_of_order_is_decided_in_this_method": true, "net_moment_μB_per_formula_unit": 45.0, "magnetisation_T": 1.89, "site_moments_μB": {"La": -0.33, "Mn": 3.43, "Fe1": 2.62, "Fe2": 2.82, "Fe3": 2.83}, "spin_polarisation_at_fermi_level_percent": -58, "list_of_orders": [{"order": "parallel spins", "energy_meV_per_magnetic_atom": 0}, {"order": "Fe opposed to Mn (spins opposed in none of the Fe1–Fe2 pairs at 2.48 Å, none of the Fe1–Fe3 pairs at 2.51 Å and all of the Fe1–Mn pairs at 2.65 Å)", "energy_meV_per_magnetic_atom": 55}, {"order": "spins opposed in half of the Fe1–Fe2 pairs at 2.48 Å, none of the Fe1–Fe3 pairs at 2.51 Å and none of the Fe1–Mn pairs at 2.65 Å", "energy_meV_per_magnetic_atom": 151}, {"order": "spins opposed in all of the Fe1–Fe2 pairs at 2.48 Å, all of the Fe1–Fe3 pairs at 2.51 Å and all of the Fe1–Mn pairs at 2.65 Å", "energy_meV_per_magnetic_atom": 153}]}, "structure": {"cell": {"a": 8.7, "c": 12.694}, "sites": [["La", "6c", 0, 0, 0.3414], ["Mn", "6c", 0, 0, 0.1002], ["Fe", "9d", 0.5, 0, 0.5], ["Fe", "18f", 0.2855, 0, 0], ["Fe", "18h", 0.1656, 0.8344, 0.1761]], "relaxed_in": "r²SCAN", "starting_structure": "a guess, made by putting other elements into a known structure and scaling its cell"}, "ground_state": {"method": "r²SCAN", "program": "dft", "energy_above_hull_meV_per_atom": 112}, "notes_on_the_results": {"notes": ["By their coarse meshes of k-points, the list's energies can be several meV off.", "The polarisation is averaged over about 0.1 eV, and is negative since it favours the minority spin.", "The opposed moments on La are too small to count in the order's name, and over 0.5 μB they would make it ferrimagnetic.", "This is the lowest state found from 15 collinear starts. The list's distances and energies, per Mn or Fe atom, are from rougher runs with fewer k-points, on the structure relaxed from parallel spins. With the two compared states relaxed and with the full k-points, the best other state lies 48 meV per Mn or Fe atom higher. The list leaves out further states, from +173 up."]}}